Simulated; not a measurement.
{"series": "CH3N(C)CH2CNCH3*, on the clean faces of conductors", "what_changes": "the face", "about": "These values are gathered from the members' own records, and the series may have further members that aren't given here. A pair of members is compared in the methods that have both. The methods disagree on it if two put it in opposite orders, each by more than any stated margin, and it's otherwise too close to tell if one is within that margin. Signs are counted likewise. A percentage is null where the mean size is within the margin. Agreement between methods doesn't show that they're right.", "quantities": [{"quantity": "the energy of 5 CH4(g) + 2 NH3(g) → CH3N(C)CH2CNCH3* + 9 H2(g), in eV", "methods_and_checks": ["Plane-wave PAW DFT. rev-vdW-DF2 made the structures and vibrations, from starts that learned potentials proposed, and r²SCAN+rVV10, optB88-vdW and RPBE are single points on those structures. optB88-vdW is close kin to rev-vdW-DF2, so their agreement shows little, and RPBE has no dispersion, so it binds large fragments too weakly. A star marks what is adsorbed. Each fragment is alone in its cell on a clean face, where a film that grows is crowded and rough. Energies are electronic, with no zero-point energy unless they say so. Against 9 binding energies of H, O and small molecules on Ru, Rh and Ir, derived from measurements, the mean absolute error was 0.33 eV (29% of the mean size) in rev-vdW-DF2, 0.49 (43%) in r²SCAN+rVV10, 0.33 (29%) in optB88-vdW and 0.29 (25%) in RPBE. In rev-vdW-DF2, all of them were too strong. RPBE's error is mostly that of NH₃ and two alkanes, which it binds too weakly or not at all. In rev-vdW-DF2, 7 differences between them of over 0.2 eV (0.61 on average) were 25% off, and 100% had the right sign. So rev-vdW-DF2 missed our pass mark (0.2 eV and 25%, with differences under 50% off and 85% right in sign). Trends between faces are barely tested. No measured case had a halogen, a precursor or a large ligand, or was on Mo or a compound."], "members": [{"member": "Co(0001)", "rev-vdW-DF2": 4.88, "r²SCAN+rVV10": 5.83, "optB88-vdW": 4.92, "RPBE": 7.61}, {"member": "Ni(111)", "rev-vdW-DF2": 4.95, "r²SCAN+rVV10": 5.78, "optB88-vdW": 4.95, "RPBE": 7.61}], "agreement": {"margin": 0.05, "all methods but RPBE": {"on_each_member's_sign": {"agree": 2, "disagree": 0}, "on_each_pair's_order": {"agree": 0, "disagree": 0, "too_close_to_tell": 1}}, "all methods": {"on_each_member's_sign": {"agree": 2, "disagree": 0}, "on_each_pair's_order": {"agree": 0, "disagree": 0, "too_close_to_tell": 1}}, "r²SCAN+rVV10 against rev-vdW-DF2": {"on_each_member's_sign": {"agree": 2, "disagree": 0}, "on_each_pair's_order": {"agree": 0, "disagree": 0, "too_close_to_tell": 1}, "mean_difference": 0.89, "mean_absolute_difference_as_percent_of_the_mean_size": 18.1, "mean_absolute_difference_in_changes_between_members_as_percent_of_their_mean_size": 171.4}, "optB88-vdW against rev-vdW-DF2": {"on_each_member's_sign": {"agree": 2, "disagree": 0}, "on_each_pair's_order": {"agree": 0, "disagree": 0, "too_close_to_tell": 1}, "mean_difference": 0.02, "mean_absolute_difference_as_percent_of_the_mean_size": 0.4, "mean_absolute_difference_in_changes_between_members_as_percent_of_their_mean_size": 57.1}, "RPBE against rev-vdW-DF2": {"on_each_member's_sign": {"agree": 2, "disagree": 0}, "on_each_pair's_order": {"agree": 0, "disagree": 0, "too_close_to_tell": 1}, "mean_difference": 2.7, "mean_absolute_difference_as_percent_of_the_mean_size": 54.8, "mean_absolute_difference_in_changes_between_members_as_percent_of_their_mean_size": 100.0}}}]}